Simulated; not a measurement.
{"formula": "Pr3Ni6Ga2", "space_group": "Im-3m", "property": "Bader charges", "method": {"name": "r²SCAN, with Bader's analysis of the density", "program": "our DFT code", "known_error": "In our tests on ten compounds of lanthanides with 4f in the core, our DFT code's charge on the lanthanide was 0.03 to 0.08 e higher than VASP's, and no other element's differed by more."}, "notes": ["A Bader charge is not an oxidation state: in a salt it's usually smaller, and in an alloy it also counts how the atoms share the space.", "Our own script averages the atoms' charges, and gives any maximum of the density on a bond between two like atoms of a non-metal or metalloid to those atoms.", "Electrons between the atoms, as in an electride, count as an atom's unless the density has a maximum there.", "The remaining notes are on the crystal's structure and ground state.", "Pr is calculated as trivalent, with its 4f electrons held in the core, so their moment and levels are left out. Its PAW file is pslibrary's, regenerated with an added f projector that was set by agreement with VASP."], "caution": "The crystal's structure or ground state is in some doubt; see the notes after the results.", "values": {"mean_charges_e": {"Pr": 1.18, "Ni": -0.48, "Ga": -0.3}, "mean_basin_volumes_Å3": {"Pr": 21.3, "Ni": 14.4, "Ga": 17.1}, "electrons_outside_the_atoms_per_formula_unit": 0.05}, "structure": {"cell": {"a": 9.048}, "sites": [["Pr", "12e", 0.2915, 0, 0], ["Ni", "24h", 0, 0.334, 0.334], ["Ga", "8c", 0.25, 0.25, 0.25]], "relaxed_in": "r²SCAN", "starting_structure": "a calculated one from the Materials Project"}, "ground_state": {"method": "r²SCAN", "program": "our DFT code", "energy_above_hull_meV_per_atom": 26, "magnetic_order_without_4f_moments": "ferromagnetic", "kind_of_order_is_decided_in_this_method": false}, "notes_on_the_results": {"notes": ["The density has maxima away from the nuclei, whose 0.05 electrons per formula unit belong to no atom.", "The remaining notes are on the crystal's structure and ground state.", "DFT often gives a metal weak moments, outside its 4f shells, that the real one lacks, so this one's may not be real. In the real crystal, ordered 4f spins can induce such weak moments, and set their order."]}, "run_times": {"this_property": ["Our DFT code, r²SCAN single point with Bader charges (22 atoms, 7×7×7 k-mesh, spin-polarised): 76 s on 16 vCPUs (AMD EPYC)."]}}